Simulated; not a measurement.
{"formula": "ThS2Cl2", "space_group": "C2/m", "property": "relaxed structure and formation energy", "method": {"name": "r²SCAN+rVV10", "program": "our DFT code", "known_error": "On layered crystals in our tests, it missed measured formation enthalpies by 0.08 eV per atom and volumes by 1.9% on average. Its competing phases and elements may have used any of our builds. Put on one zero, their energies agreed within 0.13 meV per atom in nine of ten, but about one magnetic run in fifty ended in another state."}, "notes": ["The values with spin–orbit coupling rest on a further run, with no atom moved. All the others leave it out. In our tests on ThN and ThTe, the coupling raised the formation energy by 0.01 eV per atom in our DFT code, but by 0.06 and 0.03 in VASP.", "The hull is built from a list of measured and predicted phases of these elements, in the same method. Most of those were relaxed by a learned potential and then loosely by DFT, which in a few left the potential's cell as it was.", "In our tests the cohesive energies of Th to Cm missed by up to 1 eV per atom.", "A label such as S1 counts that element's sites, in the structure's order.", "The formation energy is relative to fcc Th, orthorhombic S₈ and Cl₂ molecules.", "Our list of phases has no other structure of this formula, so none was compared.", "Thorium has no stable isotope, so this crystal is radioactive.", "The gap in r²SCAN+rVV10 is typically 20 to 30% too narrow, by our tests."], "caution": "Some of these results are doubtful; see the notes after them.", "values": {"formation_energy_eV_per_atom": -1.954, "energy_above_hull_meV_per_atom": 55, "cohesive_energy_eV_per_atom": 4.98, "band_gap_eV": 2.27, "gap_is_direct": false, "least_direct_gap_eV": 2.3, "density_g_per_cm3": 4.35, "volume_Å3_per_atom": 28.05, "magnetic_order": "none", "formation_energy_with_spin_orbit_eV_per_atom": -1.951, "band_gap_with_spin_orbit_eV": 2.27, "least_direct_gap_with_spin_orbit_eV": 2.31, "dimensions_of_bonding": 2, "is_polar": false, "nearest_neighbours_Å": {"S–S": 2.09, "Th–Cl": 2.78}, "neighbours": {"Th": "4 Cl (2 at 2.78 and 2 at 2.82 Å) and 4 S (2 at 2.83 and 2 at 2.84 Å)", "S1": "1 S at 2.09 Å and 2 Th at 2.83 Å", "S2": "1 S at 2.09 Å and 2 Th at 2.84 Å", "Cl": "2 Th at 2.78 and 2.82 Å (103° apart)"}, "shortest_distances_of_other_pairs_Å": {"Th–Th": 3.83}, "lowest_mixture_of_other_formulas": [{"formula": "ThCl4", "space_group": "I4_1/a", "share_of_atoms": 0.5, "formation_energy_eV_per_atom": -2.589, "structure_is_from": "the Materials Project"}, {"formula": "Th2S5", "space_group": "Pbcn", "share_of_atoms": 0.35, "formation_energy_eV_per_atom": -2.041, "structure_is_from": "the Materials Project"}, {"formula": "S", "share_of_atoms": 0.15}], "energy_above_that_mixture_meV_per_atom": 55}, "structure": {"cell": {"a": 6.875, "b": 13.14, "c": 6.668, "beta": 111.35}, "sites": [["Th", "4g", 0, 0.1459, 0], ["S", "4i", 0.1411, 0, 0.3351], ["S", "4i", 0.326, 0, 0.1462], ["Cl", "8j", 0.2664, 0.2943, 0.2512]], "relaxed_in": "r²SCAN+rVV10", "before_relaxation": {"source": "a calculated one from the Alexandria database", "space_group": "C2/m", "cell": {"a": 7.138, "b": 13.064, "c": 7.372, "beta": 99.82}, "sites": [["Th", "4g", 0, 0.1483, 0], ["S", "4i", 0.0777, 0, 0.2857], ["S", "4i", 0.2846, 0, 0.1161], ["Cl", "8j", 0.2286, 0.2908, 0.2197]]}}, "notes_on_the_results": {"notes": ["DFT reaches this structure both by itself and after a learned potential has taken the relaxation's first steps. No distortion of lower symmetry was looked for, except any that an order of spins or orbitals brings, so the crystal may be unstable against one.", "The crystal's relaxation moved far from the starting structure.", "Through its 4 S and 4 Cl, Th shares a face with 1 Th, and edges with 2 Th.", "The strongest bonds, judged by their lengths, form layers, and the shortest contact between those is S–S at 3.42 Å.", "No moments survive from a start with parallel spins.", "The band gap is indirect, from a point near k = (0.22, 0.67, −0.22) to a point near k = (0.53, 0, −0.56). The least direct gap lies at a point near k = (0.53, 0, −0.56). Here k is in the reciprocal axes of the conventional cell."]}, "run_times": {"relaxation_and_ground_state": ["The learned potential PET-MAD, first guess at the structure, which DFT may not use (10 atoms): 21 s on 4 vCPUs (AMD EPYC).", "Our DFT code, r²SCAN+rVV10 single point, 3 runs (10 atoms): from 7 s (3×3×3 k-mesh) to 26 s (30 k-points, spin-polarised) on 4 vCPUs (Intel Xeon), summing to 59 s.", "Our DFT code, r²SCAN+rVV10 relaxation, 3 runs (10 atoms): from 6 s (135 k-points, 2 steps) to 10 s (36 k-points, 9 steps) on 16 vCPUs (AMD EPYC), summing to 24 s.", "Our DFT code, r²SCAN+rVV10 relaxation (10 atoms, 3×3×3 k-mesh, 2 steps): 9 s on 4 vCPUs (Intel Xeon).", "Our DFT code, r²SCAN+rVV10 single point with band energies (10 atoms, 36 k-points, bands at 66 k-points): 5 s on 16 vCPUs (AMD EPYC).", "Our DFT code, r²SCAN+rVV10 single point with band energies (10 atoms, 36 k-points, bands at 21 k-points): 10 s on 4 vCPUs (Intel Xeon).", "Our DFT code, r²SCAN+rVV10+SOC single point with band energies (10 atoms, 3×3×3 k-mesh, bands at 13 k-points): 7 s on 16 vCPUs (AMD EPYC).", "Together these used 16 vCPU-minutes."]}}